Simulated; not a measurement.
{"material": "amorphous Fe₅₆Nb₁₆Si₁₆Ta₁₂", "nominal_atomic_percent": {"Fe": 56.0, "Nb": 16.0, "Si": 16.0, "Ta": 12.0}, "how_its_cells_were_made": "The learned potential PET-OMat-S 1.0 cooled 4 melts of about 100 atoms (starting temperature 2100 to 2300 K) at 23 to 25 K/ps, with its pressure corrected to DFT's, to 45% of their starting temperature, and then to 300 K in a few ps. VASP, in r²SCAN at one k-point, with collinear spin from a ferromagnetic start, then relaxed each glass's atoms and volume at 0 K. So fast a quench leaves more disorder than a real glass has, and the composition may really crystallise or unmix.", "cell": "Number 1 of 4. One cell's values scatter about the glass's.", "atoms_in_the_cell": {"Fe": 56, "Nb": 16, "Si": 16, "Ta": 12}, "structure": {"method": "A learned potential's quench, relaxed in r²SCAN by VASP.", "cubic_cell_side_angstrom": 11.067, "positions_angstrom": {"Fe": [[2.43, 2.69, 1.27], [2.1, 9.49, 6.83], [10.02, 5.35, 5.76], [6.15, 4.57, 8.82], [5.03, 7.39, 4.56], [3.29, 7.02, 6.62], [2.66, 3.81, 3.62], [4.72, 6.51, 8.88], [1.12, 3.67, 10.23], [4.9, 5.61, 2.9], [5.9, 8.85, 8.3], [7.53, 2.41, 4.11], [3.02, 9.24, 0.08], [2.18, 3.11, 8.05], [5.55, 0.41, 6.97], [6.72, 3.24, 11.05], [0.71, 8.07, 8.31], [4.79, 1.82, 0.08], [9.11, 10.85, 0.62], [7.21, 7.09, 9.19], [9.87, 1.28, 4.54], [4.37, 5.09, 5.23], [2.94, 0.36, 0.55], [8.69, 8.22, 7.38], [8.89, 3.11, 5.98], [3.86, 1.48, 2.93], [0.84, 10.19, 4.82], [8.09, 5.07, 7.22], [7.64, 6.35, 2.68], [0.45, 9.89, 0.66], [3.28, 11.0, 5.19], [0.26, 3.23, 5.14], [5.22, 8.32, 10.62], [6.19, 1.74, 2.12], [10.89, 4.06, 1.05], [10.24, 6.32, 1.53], [4.06, 4.61, 7.52], [4.99, 9.73, 3.93], [5.66, 0.94, 4.6], [6.86, 9.56, 5.98], [7.84, 0.76, 6.04], [0.45, 1.67, 8.91], [3.26, 8.41, 8.79], [0.55, 5.3, 3.68], [10.59, 5.59, 10.24], [7.26, 9.42, 10.96], [4.55, 3.66, 1.57], [5.2, 3.3, 3.88], [9.56, 2.86, 10.26], [1.6, 1.36, 3.99], [8.58, 4.65, 0.81], [6.31, 8.19, 1.83], [8.16, 6.92, 5.28], [4.65, 2.35, 8.42], [8.36, 4.96, 9.59], [6.9, 4.99, 4.63]], "Nb": [[9.71, 8.57, 9.9], [7.73, 10.9, 3.22], [2.06, 5.41, 1.47], [6.08, 6.56, 6.78], [10.48, 10.12, 7.28], [7.26, 2.24, 8.72], [9.11, 8.71, 1.96], [2.36, 10.42, 2.62], [3.75, 7.86, 2.11], [0.51, 7.5, 5.79], [9.26, 4.28, 3.48], [0.44, 1.34, 0.56], [8.89, 2.07, 1.75], [3.79, 4.15, 10.15], [7.81, 10.5, 8.55], [5.9, 5.78, 0.35]], "Si": [[6.85, 4.07, 2.31], [7.07, 0.8, 11.0], [2.68, 6.31, 4.01], [2.79, 8.68, 4.61], [10.12, 0.08, 9.73], [7.12, 8.44, 3.9], [3.24, 0.49, 7.62], [8.18, 6.97, 0.3], [4.53, 9.15, 6.37], [2.65, 1.76, 9.9], [10.62, 10.83, 2.75], [10.07, 6.43, 8.02], [0.32, 2.82, 2.84], [9.84, 6.88, 3.79], [9.53, 1.45, 7.63], [3.45, 6.77, 10.78]], "Ta": [[3.5, 2.43, 5.76], [1.56, 10.38, 9.38], [1.05, 7.64, 11.04], [4.89, 10.84, 9.58], [1.85, 5.91, 8.78], [6.22, 3.25, 6.35], [9.46, 9.37, 4.78], [5.2, 10.49, 1.42], [0.84, 8.08, 2.87], [1.81, 4.85, 6.09], [10.62, 3.86, 7.95], [0.99, 1.17, 6.5]]}}, "density": {"method": "The volume that VASP's r²SCAN gave after the learned potential's quench.", "known_error": "Against 31 measured amorphous metals it was 3% high on average, and its root-mean-square error in a change was 9%.", "g_per_cm3": 8.86}}